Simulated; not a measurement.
{"formula": "LaMnO3", "space_group": "Pnma", "property": "orbital make-up of the electronic states", "method": {"name": "r²SCAN+U (U = 1.7 eV on Mn), with Löwdin's projections of the states", "program": "our DFT code", "known_error": "In our tests on eleven compounds of Cr to Ni, VASP's U, which acts on other orbitals than our DFT code's, gave the d states 1 to 9 points more of the valence edge, in one made the lowest empty state another band's, and moved the d states' centre up by up to 0.4 eV and the anion's p down by up to 0.6 in the five where those were compared, while another choice of orbitals often changes a share by 10 to 60% of itself."}, "notes": ["Our DFT code projects the states on free atoms' orbitals, made orthogonal by Löwdin's method, and our own script averages over energy, so counts and shares are approximate.", "A shell's centre is the mean energy of the middle 80% of its filled states, over all its element's atoms, and its marks are the means around their 10% and 90% points. Its count includes its share of the bonds, so a formally empty shell has one too.", "What a shell has below the lowest energy that is counted, as in the 2s bands of N, O and F, is left out, so its count can be short.", "Energies are from the Fermi level, and states are counted down to −12 eV. A shell may have gaps between its marks, so its centre is a mean and needn't be a level. Weight in a distant band can pull a mark far out, and the centre too.", "The U lowers the filled states of the shell that it acts on and raises the empty ones, so these figures depend on its size.", "Densities of states are of both spins, and are converged to about 5%, except beside narrow peaks and in dips. Those at the Fermi level are averaged over about 0.1 eV, so beside a steep edge they take in its tail.", "The rest of the states lies in shells that aren't named, such as most elements' outer s, or in no orbital, as between the atoms. Most metals' empty p shells aren't projected on, so their neighbours' counts and shares take in part of that weight.", "The d shell of La is wide enough to take in part of the neighbours' states, so its weight in the filled states and at the Fermi level can be too high.", "The f shell of La is empty in the free atom, so its count is mixed in from other states, and its weight in the filled states and at the Fermi level depends much on the projection.", "The remaining notes are on the crystal's structure and ground state.", "r²SCAN+U can choose the wrong magnetic order, or give one to a crystal that really has none."], "caution": "The crystal's structure or ground state is in some doubt; see the notes after the results.", "structure": {"cell": {"a": 5.56, "b": 7.865, "c": 5.548}, "sites": [["La", "4c", 0.0297, 0.25, 0.4934], ["Mn", "4a", 0, 0, 0], ["O", "4c", 0.4876, 0.25, 0.5728], ["O", "8d", 0.2181, 0.5391, 0.722]], "relaxed_in": "r²SCAN+U (U = 1.7 eV on Mn)", "starting_structure": "a measured one from the Crystallography Open Database"}, "values": {"filled_shells": {"La 5d": {"electrons_per_atom": 1.1, "centre_eV": -4.64, "lower_mark_eV": -6.4, "upper_mark_eV": -2.8}, "La 4f": {"electrons_per_atom": 0.2, "centre_eV": -3.72, "lower_mark_eV": -5.8, "upper_mark_eV": -2.6}, "Mn 3d": {"electrons_per_atom": 4.9, "centre_eV": -4.51, "lower_mark_eV": -6.6, "upper_mark_eV": -1.6}, "O 2p": {"electrons_per_atom": 4.9, "centre_eV": -4.24, "lower_mark_eV": -6.4, "upper_mark_eV": -2.5}}, "states_at_the_fermi_level_per_eV_per_atom": 0.092, "mean_states_per_eV_per_atom_in_ranges_from_the_fermi_level": {"−1.5 to 0 eV": 0.12, "−0.3 to 0 eV": 0.09, "0 to 0.3 eV": 0.12, "0 to 1.5 eV": 0.12}, "shares_at_the_fermi_level_percent": {"Mn 3d": 49, "O 2p": 42, "La 5d": 1, "La 4f": 1, "the rest": 7}, "states_at_the_fermi_level_per_eV_per_atom_of_its_element": {"La 5d": 0.007, "La 4f": 0.005, "Mn 3d": 0.23, "O 2p": 0.065}}, "ground_state": {"method": "r²SCAN+U", "program": "our DFT code", "energy_above_hull_meV_per_atom": 0, "magnetic_order": "ferromagnetic", "kind_of_order_is_decided_in_this_method": false}, "notes_on_the_results": {"notes": ["Within 1.5 eV of the Fermi level the density of states, per eV and atom and averaged over about 0.1 eV, is highest (0.16) at −1.05 eV. It stays above half of that from −1.63 to −0.12 eV, which reaches beyond those 1.5 eV. Within 1.5 eV of the Fermi level it is lowest (0.079) at −0.05 eV.", "The remaining notes are on the crystal's structure and ground state.", "A state with opposed spins, which keeps the starting structure's unequal bonds, lies a little higher, and the real crystal may be in it.", "The electrons with a U may settle in several states, and this is the lowest that a search found in this cell.", "The crystal comes out as a metal with its U, which suits insulators: a U favours moments, and an order of charges or orbitals that would open a gap can be missed."]}, "run_times": {"this_property": ["Our DFT code, r²SCAN+U single point with density of states (20 atoms, 245 k-points, 1,296-point k-mesh for the density of states, spin-polarised): 1.8 min on 16 vCPUs (AMD EPYC)."]}}